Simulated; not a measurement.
{"material": "amorphous Al₆₁Si₃₂Hf₇ oxide", "family": "amorphous high-κ oxides", "design": {"base": "Al", "second": "Hf", "second_percent": 7, "third": "Si", "third_percent": 32, "fourth": null, "fourth_percent": 0, "nitrogen": 0}, "nominal_atomic_percent": {"Al": 22.63, "Hf": 2.6, "O": 62.89, "Si": 11.87}, "method": "One cell of this glass, which learned potentials quenched from the melt and DFT then relaxed. One cell's values scatter about the glass's. Springs kept the hot anions from pairing. So fast a quench leaves more disorder than a real glass has, and the composition may really crystallise or unmix. VASP then calculated the cells in r²SCAN+rVV10 at one k-point, without spin. A cell counts as relaxed if no force is over 0.15 eV/Å. A learned potential proposes how the ions follow a strain or a field, and directions in which it slides are pinned. That can leave one cell's modulus a fifth too high. The moduli are Voigt's averages, an upper bound. Neighbours are counted within 1.32 times the cation's usual distance to its three nearest anions, and their means are over the cations. The mean bond length averages each kind of bond's median. The formation energy is from the elements' crystals and molecules, whose runs had their own cutoff and k-meshes, with no correction. The electrons' responses are plain r²SCAN's. The spectrum is of independent electrons on a finer mesh, with the empty bands raised by HSE06's shift. Tauc's line is fitted where α is 30,000 to 200,000 per cm, and no gap is given where it ends well below the cells' lowest transitions. The index is at 633 nm, from ε∞ in a finite field, with that spectrum's dispersion.", "check_against_measurements": {"summary": "Against measurements on dense films and bulk glasses of oxides and oxynitrides, this method's mean error, and its root-mean-square error in a change, were: density 1% low and 5% (45 cases); Young's modulus 18% low and 21% (29 cases); index 1% high and 3% (34 cases); dielectric constant κ 3% low and 37% (76 cases); Tauc gap 13% low and 23% (31 cases, and 1 with no value). Over amorphous materials of all sorts, they were 1% high and 2% for 50 bond lengths, and 1% high and 13% for 53 coordination numbers. No formation energy or thermal conductivity was compared.", "properties": {"density": {"bar": "met", "least_change_taken_as_resolved": "12%"}, "Young's modulus": {"bar": "missed, with an error in a change of 21% (23% among films), against a bar of 11% and 64% for predicting no change", "least_change_taken_as_resolved": "26%"}, "refractive index": {"bar": "missed, with an error in a change of 4.1% among films, against a bar of 3.5% and 19% for predicting no change", "least_change_taken_as_resolved": "7%"}, "dielectric constant κ": {"bar": "missed, with an error in a change of 37% (45% among films), against a bar of 15% and 90% for predicting no change", "least_change_taken_as_resolved": "57%"}, "Tauc gap": {"bar": "missed, with an error in a change of 23%, against a bar of 9% and 39% for predicting no change", "least_change_taken_as_resolved": "26%"}, "mean bond length": {"bar": "missed, with an error in a change of 2.7% among films, against a bar of 2% and 22% for predicting no change", "least_change_taken_as_resolved": "4%"}, "mean coordination number": {"bar": "missed, with an error in a change of 13% (15% among films), against a bar of 10% and 69% for predicting no change", "least_change_taken_as_resolved": "17%"}}}, "atoms_in_the_cell": {"Al": 22, "Hf": 3, "O": 61, "Si": 11}, "density_g_per_cm3": 3.472, "youngs_modulus_gpa": 128.127, "mean_coordination": 4.528, "mean_bond_length_angstrom": 1.798, "formation_energy_ev_per_atom": -3.169, "bulk_modulus_gpa": 89.954, "shear_modulus_gpa": 50.739, "failures": [], "structure_from_the_learned_potential": {"cubic_cell_side_angstrom": 10.504, "positions_angstrom": {"Al": [[6.871, 8.332, 6.79], [0.734, 6.819, 0.087], [3.957, 8.318, 6.475], [0.771, 1.705, 8.293], [1.706, 4.259, 9.084], [10.372, 6.082, 7.721], [8.495, 1.323, 9.097], [0.752, 10.414, 2.689], [1.77, 10.116, 6.305], [7.623, 8.889, 9.976], [7.297, 5.06, 7.485], [2.745, 9.556, 9.094], [9.438, 3.434, 6.984], [6.717, 0.146, 3.701], [1.887, 8.041, 4.024], [4.943, 7.982, 3.598], [3.562, 1.566, 10.106], [5.74, 10.15, 8.448], [0.816, 2.096, 0.659], [4.551, 2.82, 2.297], [7.648, 6.574, 4.816], [6.463, 2.045, 6.627]], "Hf": [[9.082, 0.737, 5.555], [1.561, 4.676, 2.072], [3.002, 2.967, 6.848]], "O": [[8.675, 2.944, 2.982], [4.388, 6.926, 7.419], [8.959, 10.079, 9.628], [8.064, 7.365, 0.127], [3.182, 10.452, 5.321], [3.327, 4.044, 2.192], [5.382, 9.362, 6.727], [4.996, 1.982, 0.621], [8.334, 7.371, 2.631], [3.235, 4.694, 8.187], [2.551, 2.473, 8.935], [2.388, 9.729, 3.076], [6.379, 7.707, 4.503], [6.773, 0.875, 2.178], [10.228, 1.892, 9.755], [7.069, 1.105, 5.178], [0.63, 2.707, 2.296], [1.701, 6.276, 3.764], [0.286, 8.441, 10.486], [2.188, 6.465, 1.048], [3.886, 1.573, 3.317], [1.286, 3.865, 0.231], [10.131, 6.003, 1.19], [6.869, 0.975, 8.016], [4.109, 0.218, 9.044], [6.049, 3.46, 2.838], [4.336, 6.22, 10.068], [2.362, 1.266, 0.766], [0.683, 3.51, 7.75], [5.097, 9.807, 3.587], [10.454, 0.999, 3.9], [7.719, 5.06, 1.592], [4.791, 2.413, 6.584], [9.027, 4.961, 7.91], [0.367, 4.315, 3.872], [5.876, 4.98, 8.413], [7.317, 6.587, 6.567], [0.455, 5.697, 6.145], [7.719, 5.003, 4.221], [2.643, 9.03, 7.44], [10.471, 10.142, 6.498], [9.724, 2.728, 5.331], [2.509, 4.197, 5.37], [3.158, 8.509, 10.374], [0.06, 0.276, 1.138], [7.584, 2.02, 10.403], [4.47, 7.446, 2.014], [8.348, 9.833, 3.749], [1.745, 1.335, 6.831], [6.743, 8.609, 8.536], [1.03, 8.484, 5.48], [9.252, 7.589, 4.896], [0.958, 5.936, 9.088], [7.532, 3.441, 6.763], [0.162, 8.74, 3.016], [9.946, 7.735, 7.612], [9.358, 1.67, 7.522], [8.32, 9.303, 6.33], [3.582, 7.87, 4.747], [6.378, 10.181, 10.388], [1.151, 10.436, 9.118]], "Si": [[10.151, 2.761, 3.66], [9.149, 8.45, 3.48], [1.305, 5.167, 4.936], [3.64, 0.105, 3.812], [9.918, 8.555, 6.256], [6.482, 1.159, 0.653], [7.502, 4.086, 2.91], [4.484, 5.755, 8.504], [10.504, 9.967, 10.217], [8.55, 6.397, 1.306], [3.641, 7.194, 0.653]]}}, "structure_relaxed_by_dft": {"cubic_cell_side_angstrom": 10.49, "positions_angstrom": {"Al": [[6.851, 8.321, 6.761], [0.737, 6.812, 0.086], [3.946, 8.303, 6.465], [0.769, 1.704, 8.284], [1.707, 4.252, 9.073], [10.363, 6.076, 7.714], [8.473, 1.324, 9.081], [0.765, 10.403, 2.678], [1.766, 10.108, 6.295], [7.606, 8.869, 9.948], [7.295, 5.049, 7.482], [2.74, 9.548, 9.08], [9.43, 3.431, 6.978], [6.714, 0.141, 3.703], [1.876, 8.035, 4.01], [4.939, 7.965, 3.603], [3.554, 1.564, 10.103], [5.727, 10.14, 8.426], [0.806, 2.099, 0.654], [4.536, 2.825, 2.29], [7.641, 6.563, 4.821], [6.454, 2.042, 6.613]], "Hf": [[9.077, 0.739, 5.55], [1.546, 4.678, 2.069], [2.997, 2.969, 6.846]], "O": [[8.656, 2.928, 2.984], [4.384, 6.911, 7.4], [8.936, 10.066, 9.607], [8.045, 7.34, 0.11], [3.169, 10.443, 5.308], [3.318, 4.049, 2.184], [5.361, 9.357, 6.714], [4.981, 1.981, 0.629], [8.329, 7.364, 2.614], [3.238, 4.682, 8.183], [2.542, 2.466, 8.93], [2.396, 9.708, 3.061], [6.375, 7.706, 4.523], [6.763, 0.86, 2.177], [10.209, 1.881, 9.744], [7.061, 1.104, 5.172], [0.612, 2.713, 2.283], [1.69, 6.273, 3.749], [0.275, 8.43, 10.487], [2.188, 6.462, 1.048], [3.88, 1.577, 3.307], [1.284, 3.863, 0.229], [10.124, 5.99, 1.189], [6.863, 0.975, 8.0], [4.103, 0.222, 9.034], [6.032, 3.455, 2.844], [4.336, 6.22, 10.055], [2.346, 1.253, 0.772], [0.687, 3.51, 7.738], [5.095, 9.789, 3.592], [10.459, 0.999, 3.899], [7.708, 5.039, 1.581], [4.784, 2.408, 6.577], [9.022, 4.954, 7.909], [0.377, 4.302, 3.871], [5.876, 4.962, 8.413], [7.315, 6.574, 6.569], [0.457, 5.697, 6.138], [7.724, 5.002, 4.208], [2.637, 9.019, 7.429], [10.456, 10.133, 6.488], [9.721, 2.726, 5.329], [2.518, 4.201, 5.363], [3.157, 8.512, 10.367], [0.043, 0.273, 1.14], [7.564, 2.028, 10.384], [4.476, 7.441, 2.013], [8.347, 9.821, 3.738], [1.744, 1.336, 6.824], [6.729, 8.598, 8.509], [1.024, 8.47, 5.476], [9.238, 7.569, 4.887], [0.967, 5.93, 9.076], [7.528, 3.436, 6.753], [0.181, 8.724, 3.015], [9.931, 7.727, 7.618], [9.349, 1.666, 7.513], [8.307, 9.288, 6.313], [3.571, 7.858, 4.743], [6.368, 10.167, 10.365], [1.142, 10.419, 9.1]], "Si": [[10.136, 2.754, 3.657], [9.146, 8.436, 3.47], [1.31, 5.168, 4.929], [3.64, 0.106, 3.802], [9.904, 8.538, 6.252], [6.469, 1.158, 0.655], [7.49, 4.074, 2.906], [4.484, 5.745, 8.495], [10.479, 9.955, 10.202], [8.538, 6.379, 1.296], [3.638, 7.189, 0.656]]}}, "run_times": ["melt and quench on the learned potential PET-MAD-S 1.6 (with VASP's single points, to correct its pressure), 6 runs (97 to 102 atoms): 7,499 to 8,153 s each on 4 vCPUs (AMD EPYC).", "r²SCAN+rVV10 relaxation in VASP, 6 runs (97 to 102 atoms): 206 to 538 s each on 16 vCPUs (AMD EPYC, Intel Xeon).", "r²SCAN response to a field in VASP, 4 runs (97 to 102 atoms): 545 to 1,088 s each on 16 vCPUs (AMD EPYC, Intel Xeon).", "r²SCAN+rVV10 force constants in VASP, 4 runs (97 to 102 atoms): 439 to 775 s each on 16 vCPUs (AMD EPYC).", "r²SCAN+rVV10 elastic constants in VASP, 6 runs (97 to 102 atoms): 510 to 954 s each on 16 vCPUs (AMD EPYC, Intel Xeon).", "HSE06 levels in VASP, 4 runs (97 to 102 atoms): 84 to 117 s each on 16 vCPUs (AMD EPYC, Intel Xeon).", "r²SCAN optical spectrum in VASP, 4 runs (97 to 102 atoms): 301 to 527 s each on 16 vCPUs (AMD EPYC, Intel Xeon)."]}